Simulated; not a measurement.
{"formula": "Rb2SrCr2O8", "space_group": "R-3m", "property": "Seebeck coefficient against doping and temperature", "of": {"carriers": "holes"}, "method": {"name": "Boltzmann equation at a constant relaxation time, on HSE06's bands with spin–orbit coupling, as our own script fitted them to its levels and r²SCAN's", "program": "The DFT code and BoltzTraP2 26.3.1", "known_error": "In our only tests with gaps over 1 eV in r²SCAN, on three oxides and TiCoSb, whose gaps reach 2.2 eV, it fell short of all 14 measured coefficients, typically by a third."}, "notes": ["BoltzTraP2 interpolated the bands from 55 k-points that symmetry leaves distinct, and misses further points near the edges by about 1 meV.", "Each mass is that of one parabolic band with as many holes and the same conductivity or Seebeck coefficient.", "While one sign of carrier conducts, the coefficient depends on how the relaxation time changes with energy, and not on its length. The second set of values has scattering in proportion to the density of states, which in doped crystals missed measurements by more, nearly always falling short, and sometimes had the wrong sign.", "Doping only moves the Fermi level in the static crystal's bands, which is crude at 10²¹ per cm³. Phonon drag and polarons are left out, and whether the crystal can be so doped or so heated isn't calculated.", "The remaining notes are on the crystal's structure and ground state.", "In a chromate or an alkali metal's vanadate, the gap in r²SCAN can be too wide, as four were by 15 to 23% in our tests."], "caution": "Some of these results are doubtful; see the notes after them.", "values": {"net_doping_per_cm3": [1e+18, 1e+19, 1e+20, 1e+21], "seebeck_coefficient_microvolt_per_K": {"300 K": [684, 486, 291, 115], "600 K": [774, 576, 379, 189], "900 K": [829, 631, 433, 239]}, "seebeck_coefficient_with_scattering_by_density_of_states_microvolt_per_K": {"300 K": [625, 427, 233, 66], "600 K": [712, 514, 317, 126], "900 K": [769, 570, 372, 177]}, "seebeck_coefficient_by_axis_microvolt_per_K": {"a": {"300 K": [685, 487, 291, 115], "600 K": [772, 574, 377, 186], "900 K": [826, 627, 429, 235]}, "c": {"300 K": [646, 448, 256, 122], "600 K": [868, 670, 475, 309], "900 K": [931, 733, 535, 341]}}, "conductivity_over_relaxation_time_1e18_per_ohm_m_s": {"300 K": [0.0088, 0.088, 0.87, 7.5], "600 K": [0.006, 0.059, 0.59, 5.2], "900 K": [0.0039, 0.039, 0.39, 3.6]}, "conductivity_over_relaxation_time_by_axis_1e18_per_ohm_m_s": {"a": {"300 K": [0.013, 0.13, 1.3, 11], "600 K": [0.0087, 0.087, 0.86, 7.6], "900 K": [0.0057, 0.057, 0.56, 5.1]}, "c": {"300 K": [0.00046, 0.0046, 0.043, 0.27], "600 K": [0.00037, 0.0037, 0.037, 0.36], "900 K": [0.0004, 0.004, 0.04, 0.4]}}, "fermi_level_below_the_valence_band_top_eV": {"300 K": [-0.14, -0.08, -0.02, 0.06], "600 K": [-0.35, -0.23, -0.11, 0.02], "900 K": [-0.6, -0.42, -0.24, -0.05]}, "conductivity_mass_in_electron_masses": {"300 K": [3.2, 3.2, 3.3, 3.8], "600 K": [4.7, 4.7, 4.8, 5.4], "900 K": [7.2, 7.2, 7.3, 7.9]}, "seebeck_mass_in_electron_masses": {"300 K": [4.4, 4.4, 4.4, 4.3], "600 K": [4.4, 4.4, 4.4, 4.4], "900 K": [4.5, 4.5, 4.5, 4.4]}, "highest_power_factor_over_relaxation_time_1e10_W_per_m_K2_s": {"300 K": 11, "600 K": 19, "900 K": 20}, "doping_at_that_power_factor_per_cm3": {"300 K": 5e+20, "600 K": 1e+21, "900 K": 1e+21}, "seebeck_coefficient_at_that_power_factor_microvolt_per_K": {"300 K": 160, "600 K": 189, "900 K": 239}, "gap_of_these_bands_eV": 4.37}, "structure": {"cell": {"a": 5.718, "c": 21.949}, "sites": [["Rb", "6c", 0, 0, 0.1984], ["Sr", "3a", 0, 0, 0], ["Cr", "6c", 0, 0, 0.3974], ["O", "6c", 0, 0, 0.3235], ["O", "18h", 0.1572, 0.8428, 0.5782]], "relaxed_in": "r²SCAN", "starting_structure": "a calculated one from the Materials Cloud three-dimensional crystals database, as copied in the data set Massive Atomic Diversity"}, "ground_state": {"method": "r²SCAN", "program": "dft", "energy_above_hull_meV_per_atom": 0, "magnetic_order": "none"}, "notes_on_the_results": {"notes": ["The bands are r²SCAN's, corrected by a fit to HSE06's own levels at 35 k-points. Near the edges the fit misses a point that is left out of it by about 1 meV, on average.", "The bands have a gap of 4.37 eV, against a gap of 3.21 eV in r²SCAN with spin–orbit coupling.", "Within 0.3 eV of their top, the valence bands have maxima at Γ (one valley), at the zone-boundary point k = (0, 0, 1.5) (one valley, 0.04 eV lower), at the zone-boundary point k = (0, 0, 1.5) (one valley, 0.20 eV lower) and at the zone-boundary point k = (0, 0, 1.5) (one valley, 0.22 eV lower). Here k is in the reciprocal axes of the conventional cell. Valleys with a barrier of under 15 meV between them count as one.", "The values without an axis are for grains of all orientations side by side. It can conduct under 5% as well along c as it does at best, so the coefficient there is of little use.", "The highest power factor is sought among the dopings of 10¹⁷ to 10²¹ per cm³ that give the coefficient the carriers' own sign, and leave the Fermi level within 0.5 eV of the gap. At 600 and 900 K it is still rising at one of those limits."]}, "run_times": {"this_property": ["r²SCAN+SOC single point with band energies, 3 runs (13 atoms, 50 k-points): from 5 s (bands at 5 k-points) to 19 s (bands at 67 k-points) on 16 vCPUs (AMD EPYC), summing to 35 s.", "Gaussian-process model of a hybrid's correction to the bands, 3 runs: 1 s each on 4 vCPUs (AMD EPYC), summing to 3 s.", "HSE06+SOC single point with band energies, 2 runs (13 atoms, 25 k-points, light settings): 74 s (bands at 12 k-points) and 88 s (bands at 18 k-points) on 16 vCPUs.", "BoltzTraP2, band interpolation and Boltzmann transport (13 atoms, 11 bands, 55 irreducible k-points): 4 s on 4 vCPUs (AMD EPYC).", "BoltzTraP2, band interpolation and search for valleys (13 atoms, 11 bands, 55 irreducible k-points): 2 s on 4 vCPUs (AMD EPYC).", "Together these used 53 vCPU-minutes."]}}